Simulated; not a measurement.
{"formula": "YPd9Zn2", "space_group": "P4/mmm", "property": "optical response and colour of a metal", "method": {"name": "r²SCAN", "program": "dft", "known_error": "In our tests on 21 metals, its reflectance near 633 nm missed the measured one by 4 percentage points in the median, but by 19 to 28 in copper, TiN and AuAl₂, and in an earlier test by 38 in VN."}, "notes": ["The spectrum is that of independent particles, without local fields or spin–orbit coupling. The free electrons' damping isn't calculated, but taken as 0.1 eV. The transitions between bands are smeared by 0.1 eV, and their lifetimes, which would smooth peaks and dips, are left out.", "A reflectance is a flat surface's at normal incidence, and the colour is that of its mirror reflection in daylight. They and ε are means over polarisations. The film is free-standing and has that mean ε, and the sunlight is AM1.5G. The sphere is far smaller than the wavelength, and a value for a range is a mean over photon energy. The dip is the lowest clear local minimum from 390 to 750 nm, and its place is only rough.", "The lowest plasmon is taken as the first energy at which ε₁ rises through zero with an ε₂ under 2, or under 5 if that zero is sharp."], "structure": {"cell": {"a": 3.998, "c": 11.596}, "sites": [["Y", "1a", 0, 0, 0], ["Pd", "1c", 0.5, 0.5, 0], ["Pd", "2e", 0, 0.5, 0.5], ["Pd", "2h", 0.5, 0.5, 0.34], ["Pd", "4i", 0, 0.5, 0.1824], ["Zn", "2g", 0, 0, 0.3434]], "relaxed_in": "r²SCAN", "starting_structure": "a calculated one from the Alexandria database"}, "values": {"unscreened_plasma_energy_of_free_electrons_eV": 3.96, "least_unscreened_plasma_energy_over_polarisations_eV": 3.43, "polarisation_of_plasmon_and_onset": "across c", "lowest_plasmon_eV": null, "interband_onset_eV": null, "reflectance_percent": {"450 nm": 62, "550 nm": 55, "633 nm": 52, "650 nm": 52}, "permittivity_at_633_nm": {"ε1": 0.95, "ε2": 19}, "dip_in_reflectance": {"wavelength_nm": 610, "reflectance_percent": 51}, "interband_ε2": {"0.5 eV": 111, "0.75 eV": 45, "1 eV": 27, "1.25 eV": 20, "1.5 eV": 19, "2 eV": 19, "3 eV": 11, "5 eV": 6.8}, "colour_CIELAB": {"L*": 79, "a*": -2, "b*": -6, "C*": 6}, "sunlight_absorbed_by_an_opaque_piece_percent": 38, "daylight_through_a_10_nm_film_percent": 20, "width_of_hyperbolic_range_eV": 0.0, "absorption_of_a_small_sphere_in_water_um2_per_um3": {"400 to 700 nm": 15, "700 to 1350 nm": 6.4}, "mean_interband_ε2_from_800_to_2500_nm": 37}, "ground_state": {"method": "r²SCAN", "program": "dft", "energy_above_hull_meV_per_atom": 47, "magnetic_order": "none"}, "notes_on_the_results": {"notes": ["The free electrons' plasma energy is 3.96 eV (4.2 across c and 3.4 along c). The plasmon is given for light polarised across c, where the crystal conducts best. That polarisation's ε₁ first rises through zero at 1.79 eV, but with an ε₂ of 17 that is too damped to count as a plasmon. That polarisation has no plasmon up to 24 eV.", "Up to 8 eV, the mean ε₂ of the transitions between bands has a local peak of 23 at 2.4 eV. For light polarised across c, the ε₂ of the transitions between bands is already over 1 at 0.3 eV, the lowest energy that is looked at, so no onset is given.", "At 633 nm, by axis, ε is 1.7 + 18i across c and −0.62 + 19i along c. Depending on the polarisation, it reflects 51% across c and 54% along c, a contrast of 3 points.", "The absorption of a small sphere of it in water has no strong, clear peak between 0.5 and 5 eV, but rises to 77 μm² per μm³ by 5 eV. The sphere's plasmon needs ε₁ near −3.5 and a small ε₂.", "From 1.79 eV to 1.97 eV, ε₁ is negative for one polarisation and positive for another, and that is the widest of several such stretches. But to count as hyperbolic it has to be larger in size than ε₂ in both, and no such range is 0.05 eV wide. Within that stretch it comes nearest at 1.91 eV, where ε is 1.4 + 18i across c and −1.6 + 21i along c."]}, "run_times": {"this_property": ["r²SCAN single point with independent-particle optics (12 atoms, 324 k-points, 162-point k-mesh for the optics, 207 bands, k·p interpolation between the k-points): 2.2 min on 4 vCPUs (AMD EPYC)."]}}